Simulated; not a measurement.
{"formula": "ThSn3", "space_group": "Pm-3m", "property": "optical response and colour of a metal", "method": {"name": "r²SCAN", "program": "dft", "known_error": "In our tests on 21 metals, its reflectance near 633 nm missed the measured one by 4 percentage points in the median, but by 19 to 28 in copper, TiN and AuAl₂, and in an earlier test by 38 in VN."}, "notes": ["The spectrum is that of independent particles, without local fields or spin–orbit coupling. The free electrons' damping isn't calculated, but taken as 0.1 eV. The transitions between bands are smeared by 0.1 eV, and their lifetimes, which would smooth peaks and dips, are left out.", "A reflectance is a flat surface's at normal incidence, and the colour is that of its mirror reflection in daylight. They and ε are means over polarisations. The film is free-standing and has that mean ε, and the sunlight is AM1.5G. The sphere is far smaller than the wavelength, and a value for a range is a mean over photon energy. The dip is the lowest clear local minimum from 390 to 750 nm, and its place is only rough.", "The lowest plasmon is taken as the first energy at which ε₁ rises through zero with an ε₂ under 2, or under 5 if that zero is sharp. The strongest peak of energy loss can lie far higher. Over 8 eV ε₁ often grazes zero, so the plasmon can be many eV wide, and another zero could have counted. Its energy hasn't been tested against measurement.", "The remaining notes are on the crystal's structure and ground state.", "r²SCAN puts grey tin, the reference for Sn, about 0.1 eV per atom too far below white tin, the metal (against the real difference in Mehl et al., arXiv:2010.07168). So a metal's formation energy can be about 0.1 eV too high for each Sn atom, as our fit to measured intermetallics also finds, with a wide scatter. That changes its energy above the hull only where elemental Sn is a competing phase."], "values": {"unscreened_plasma_energy_of_free_electrons_eV": 7.37, "lowest_plasmon_eV": 14.69, "interband_onset_eV": null, "reflectance_percent": {"450 nm": 64, "550 nm": 67, "633 nm": 64, "650 nm": 63}, "permittivity_at_633_nm": {"ε1": -8.0, "ε2": 28}, "dip_in_reflectance": {"wavelength_nm": 700, "reflectance_percent": 62}, "interband_ε2": {"0.5 eV": 74, "0.75 eV": 31, "1 eV": 21, "1.25 eV": 17, "1.5 eV": 17, "2 eV": 27, "3 eV": 15, "5 eV": 8.6}, "plasmonic_quality_−ε1/ε2_at_633_nm": 0.28, "colour_CIELAB": {"L*": 85, "a*": 0, "b*": 2, "C*": 2}, "sunlight_absorbed_by_an_opaque_piece_percent": 27, "daylight_through_a_10_nm_film_percent": 17, "absorption_of_a_small_sphere_in_water_um2_per_um3": {"400 to 700 nm": 12, "700 to 1350 nm": 4.1}, "mean_interband_ε2_from_800_to_2500_nm": 26}, "structure": {"cell": {"a": 4.744}, "sites": [["Th", "1a", 0, 0, 0], ["Sn", "3c", 0, 0.5, 0.5]], "relaxed_in": "r²SCAN", "starting_structure": "a measured one from the Crystallography Open Database"}, "ground_state": {"method": "r²SCAN", "program": "dft", "energy_above_hull_meV_per_atom": 18, "magnetic_order": "none"}, "notes_on_the_results": {"notes": ["With the transitions between bands, the lowest plasmon lies at 14.69 eV, where the mean ε₁ rises through zero and ε₂, with the free electrons' part, is 0.16.", "Up to 8 eV, the mean ε₂ of the transitions between bands has a local peak of 27 at 2.0 eV. It is already over 1 at 0.3 eV, the lowest energy that is looked at, so no onset is given. A clear window, in which it stays under 1 just above the plasmon, is looked for only where the plasmon lies under 5 eV.", "The absorption of a small sphere of it in water has no strong, clear peak between 0.5 and 5 eV, but rises to 62 μm² per μm³ by 5 eV. The sphere's plasmon needs ε₁ near −3.5 and a small ε₂."]}, "run_times": {"this_property": ["r²SCAN single point with independent-particle optics (4 atoms, 9×9×9 k-mesh, 42 empty bands): 2.6 min on 4 vCPUs (AMD EPYC)."]}}